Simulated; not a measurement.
{"formula": "Zr2IrAl3", "space_group": "R-3m", "property": "plasma frequency and Fermi velocity", "method": {"name": "r²SCAN", "program": "The DFT code and BoltzTraP2 26.3.1", "known_error": "In our tests on 28 metals, its plasma frequencies missed the measured ones by 13% in the median and were mostly too high, most of all in the magnets Fe and FeSn, at 1.7 and 2.6 times the measured."}, "notes": ["BoltzTraP2 interpolated the bands from 231 irreducible k-points. The sums over the Fermi surface are at 300 K, without spin–orbit coupling. The plasma frequency is Drude's, unscreened. All electrons are taken to have one mean free path λ, which isn't calculated. Correlations that make electrons heavier are left out."], "values": {"plasma_frequency_eV": 3.94, "rms_fermi_velocity_1e5_m_per_s": 4.55, "resistivity_times_mean_free_path_1e-16_ohm_m2": 15.4, "lowest_plasma_frequency_eV": 3.64, "highest_plasma_frequency_eV": 4.47, "resistivity_times_mean_free_path_along_best_axis_1e-16_ohm_m2": 12.5, "resistivity_times_mean_free_path_along_worst_axis_1e-16_ohm_m2": 17.3}, "structure": {"cell": {"a": 5.277, "c": 12.694}, "sites": [["Zr", "6c", 0, 0, 0.371], ["Ir", "3a", 0, 0, 0], ["Al", "9d", 0.5, 0, 0.5]], "relaxed_in": "r²SCAN", "starting_structure": "a calculated one from the Alexandria database"}, "ground_state": {"method": "r²SCAN", "program": "dft", "energy_above_hull_meV_per_atom": 20, "magnetic_order": "none"}, "notes_on_the_results": {"notes": ["The plasma frequency is 3.64 eV in the ab plane and 4.47 along c, with a root mean square of 3.94. On their own k-mesh, these sums have 0.49 states per eV and atom at the Fermi level.", "The resistivity times λ is 17.3 × 10⁻¹⁶ Ω m² in the ab plane and 12.5 along c, with a harmonic mean of 15.4.", "The remaining notes are on the crystal's structure and ground state.", "Another structure of this formula, one from Alexandria in space group P6_3/mmc, lies 10 meV per atom below the crystal."]}, "run_times": {"this_property": ["r²SCAN single point with band energies, 3 runs (6 atoms, 432 k-points): from 10 s (bands at 85 k-points) to 18 s (bands at 320 k-points) on 4 vCPUs (AMD EPYC), summing to 38 s.", "BoltzTraP2, band interpolation and Boltzmann transport, 2 runs (6 atoms, 5 bands): 6 s (85 irreducible k-points) and 7 s (231 irreducible k-points) on 4 vCPUs (AMD EPYC).", "Together these used 3.4 vCPU-minutes."]}}